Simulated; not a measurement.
{"formula": "Rb2YScTe4", "space_group": "P2/m", "property": "point defect", "of": {"defect": "Sc on Y's site"}, "method": {"name": "HSE06 supercell at one k-point, with the atoms held where r²SCAN+rVV10 left them after a search in PBEsol, and corrected for its size", "program": "VASP 6.6.1, with our DFT code for the band gap and the permittivities, and pydefect 0.10.1 for the correction"}, "notes": ["Charges from +2 to −2 were calculated, in a supercell of 48 atoms whose images lie 9.8 Å apart. There, at one mean-value k-point, away from Γ, VASP relaxed 15 defect structures with PBEsol, and then, with r²SCAN+rVV10, the best at each charge that the defect held. A relaxation stops, often at its first step in the second functional, once it is predicted to gain under 4 meV more in the first or 8 meV in the second, and that gain is counted. One that runs out of steps may have up to 50 meV left. The size correction (after Kumagai and Oba) uses a static permittivity of 7.7 to 15.2 by axis.", "VASP then ran HSE06 on one of the defect's structures and on the perfect cell, with the atoms held. Those are the states that were stable in r²SCAN or might become so, with any other spin that lay lowest in PBEsol but that neither of the two could hold, and the hybrid hasn't tested any other charge. The valence-band top is the perfect cell's highest level, moved by r²SCAN's step from its k-point to the true top, and the gap of 1.8 eV is HSE06's by our DFT code. These values leave out spin–orbit coupling, which narrows the ground state's gap by 0.29 eV.", "Where Sc has a partly filled d or f shell, its levels are less sure, since its structures and spins come from semilocal functionals, and a hybrid too can misplace such a shell.", "An electron that might trap itself beside it wasn't sought. Only the nearest neighbours are listed, so longer bonds may be left out.", "The remaining notes are on the crystal's structure and ground state.", "The gap in r²SCAN+rVV10 is typically 20 to 30% too narrow, by our tests.", "With spin–orbit coupling a gap in r²SCAN+rVV10 is usually too narrow, so it needn't be nearer the real one than the gap without."], "structure": {"cell": {"a": 7.622, "b": 4.396, "c": 8.789, "beta": 106.77}, "sites": [["Rb", "1a", 0, 0, 0], ["Rb", "1e", 0.5, 0.5, 0], ["Y", "1f", 0, 0.5, 0.5], ["Sc", "1g", 0.5, 0, 0.5], ["Te", "2m", 0.2433, 0, 0.6993], ["Te", "2n", 0.2786, 0.5, 0.306]], "relaxed_in": "r²SCAN+rVV10", "starting_structure": "a calculated one from the Alexandria database"}, "values": {"host_band_gap_eV": 1.76, "stable_charges": [0], "transition_levels": []}, "ground_state": {"method": "r²SCAN+rVV10", "program": "our DFT code", "energy_above_hull_meV_per_atom": 8, "magnetic_order": "none"}, "notes_on_the_results": {"notes": ["The defect is neutral at every Fermi level, with no level found in the gap. No positive state was found to be stable in the gap. No negative state was found to be stable in the gap.", "Counting from the valence-band top, the study from r²SCAN+rVV10's energies, in the same gap, has no level in the gap.", "At a charge of 0, it has 6 Te at 2.97 Å, where Y had 6 Te at 3.08 Å."], "on_the_method": {"known_error": "This sort of defect wasn't checked systematically, but donors' levels deeper than 0.1 eV were 0.3 eV from measured ones on average, and anion vacancies' 0.5 eV."}}, "run_times": {"this_property": ["Our DFT code, r²SCAN single point, 2 runs (8 atoms): 12 s (36 k-points) and 16 s (140 k-points) on 4 vCPUs (Intel Xeon).", "Our DFT code, r²SCAN single point with band energies (8 atoms, 36 k-points, bands at 96 k-points): 5 s on 16 vCPUs (AMD EPYC).", "Our DFT code, r²SCAN single point with band energies, 2 runs (8 atoms): 12 s (36 k-points, bands at 21 k-points) and 15 s (72 k-points, bands at 4 k-points) on 4 vCPUs (Intel Xeon).", "Our DFT code, HSE06 single point with band energies (8 atoms, 48 k-points, bands at 2 k-points): 2.4 min on 16 vCPUs (Intel Xeon).", "Our DFT code, r²SCAN DFPT Γ-point phonons, permittivity and Born charges with their ground state (8 atoms, 80 k-points, further k-points of its own for the field's response): 43 s on 16 vCPUs (AMD EPYC).", "pydefect, finite-size charge corrections, 14 runs: 2 to 8 s each on 4 vCPUs (AMD EPYC), summing to 41 s.", "Its runs, timed or not, include those on the perfect crystal, and the semilocal search for the defect's structures."]}}